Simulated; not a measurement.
{"formula": "Sc3PdSn3", "space_group": "C2/m", "property": "electric field gradients and quadrupole couplings", "method": {"name": "r²SCAN", "program": "our DFT code", "known_error": "In our tests on 74 crystals, 83 quadrupole couplings of various elements lay typically 10% from the measured ones, and within 25% four times in five, though small ones can be far off."}, "notes": ["The gradients are for atoms at rest. Vzz is the tensor's principal value of largest size. A coupling is the size of eQVzz/h, for the isotope's tabulated quadrupole moment Q (Stone, IAEA, INDC(NDS)-0833, 2021). A site's number counts its element's sites in the structure's order.", "Spin–orbit coupling is left out, which can move the gradients at and beside Sn. In our tests it moved some heavy elements' by next to nothing, and Bi's in Bi₂Se₃ by over half.", "The gradient at Pd is what is left of large parts that cancel. In our repeats of gradients over 0.3 × 10²¹ V/m² that passed our other checks, our DFT code's and VASP's sizes differed by over a quarter at 3 of 36 sites of Pd and 12 of 55 of Pt."], "caution": "Some of these results are doubtful; see the notes after them.", "values": {"sites": {"Sc1": {"Vzz_1e21_V_per_m2": 2.12, "asymmetry": 0.06, "Vzz_axis": "at 58° to its shortest bond (to Sn)", "isotope": "45Sc", "quadrupole_coupling_size_MHz": 11.3, "highest_NQR_line_MHz": 2.41}, "Sc2": {"Vzz_1e21_V_per_m2": 0.82, "asymmetry": 0.12, "Vzz_axis": "along b", "isotope": "45Sc", "quadrupole_coupling_size_MHz": 4.35, "highest_NQR_line_MHz": 0.93}, "Sc3": {"Vzz_1e21_V_per_m2": -1.0, "asymmetry": 0.63, "Vzz_axis": "towards a neighbouring Sn", "isotope": "45Sc", "quadrupole_coupling_size_MHz": 5.35, "highest_NQR_line_MHz": 1.1}, "Pd": {"Vzz_1e21_V_per_m2": 4.82, "asymmetry": 0.12, "isotope": "105Pd", "quadrupole_coupling_size_MHz": 76.9, "highest_NQR_line_MHz": 23.0}, "Sn1": {"Vzz_1e21_V_per_m2": 13.1, "asymmetry": 0.62}, "Sn2": {"Vzz_1e21_V_per_m2": -10.2, "asymmetry": 0.65}, "Sn3": {"Vzz_1e21_V_per_m2": 13.6, "asymmetry": 0.28}}}, "structure": {"cell": {"a": 10.714, "b": 4.321, "c": 14.16, "beta": 108.07}, "sites": [["Sc", "4i", 0.0301, 0, 0.3821], ["Sc", "4i", 0.0944, 0, 0.9226], ["Sc", "4i", 0.2236, 0, 0.2298], ["Pd", "4i", 0.2733, 0, 0.6155], ["Sn", "4i", 0.3617, 0, 0.4508], ["Sn", "4i", 0.3655, 0, 0.9239], ["Sn", "4i", 0.4956, 0, 0.7682]], "relaxed_in": "r²SCAN", "starting_structure": "a guess, made by putting other elements into a known structure and scaling its cell"}, "ground_state": {"method": "r²SCAN", "program": "our DFT code", "energy_above_hull_meV_per_atom": 48, "magnetic_order": "none"}, "notes_on_the_results": {"notes": ["At Pd, Sn1, Sn2 and Sn3, a coarser mesh of k-points may change the gradient by up to a quarter, or by 0.04 × 10²¹ V/m² where it is small."]}, "run_times": {"this_property": ["Our DFT code, r²SCAN single point with electric field gradients, 2 runs (14 atoms): 15 s (288 k-points) and 42 s (735 k-points) on 16 vCPUs."]}}